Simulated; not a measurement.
{"formula": "Sr4As2O", "space_group": "I4/mmm", "property": "band gap under pressure", "method": {"name": "r²SCAN+rVV10, from cells of slightly less and more volume with the shape and atoms relaxed, at 0 K", "program": "dft", "known_error": "In our tests of r²SCAN on nine mostly stiff crystals without moments, the gap's dE/d ln V was on average 1.0 eV from the measured one and its dE/dP 7 meV per GPa, though a soft crystal's error per GPa can be many times that."}, "notes": ["The remaining notes are on the crystal's structure and ground state.", "The gap in r²SCAN+rVV10 is typically 20 to 30% too narrow, by our tests."], "values": {"gap_slope_with_pressure_meV_per_GPa": -25.8, "gap_slope_with_log_volume_eV": 1.37, "least_direct_gap_slope_with_log_volume_eV": 1.38, "hydrostatic_bulk_modulus_GPa": 52.9}, "structure": {"cell": {"a": 4.827, "c": 16.286}, "sites": [["Sr", "4c", 0, 0.5, 0], ["Sr", "4e", 0, 0, 0.1731], ["As", "4e", 0, 0, 0.3639], ["O", "2a", 0, 0, 0]], "relaxed_in": "r²SCAN+rVV10", "starting_structure": "a calculated one from the Materials Project"}, "ground_state": {"method": "r²SCAN+rVV10", "program": "dft", "energy_above_hull_meV_per_atom": 0, "band_gap_eV": 1.51, "magnetic_order": "none"}, "notes_on_the_results": {"notes": ["With 2% less and more volume (steps of 0.02 in ln V), and the shape and atoms relaxed, the pressure changes by +1.10 and −1.01 GPa, which is a bulk modulus of 52.9 GPa. Each 1% of volume changes a by 0.32% and c by 0.36%.", "The r²SCAN+rVV10 gap changes by −28 meV when squeezed and by +26 meV when stretched, so dE/d ln V is 1.37 eV and dE/dP is −25.8 meV per GPa.", "The least direct gap changes by −29 meV when squeezed and by +27 meV when stretched, so its dE/d ln V is 1.38 eV and its dE/dP is −26.1 meV per GPa."]}, "run_times": {"this_property": ["r²SCAN+rVV10 relaxation in a fixed cell, 5 runs (7 atoms, 243 k-points): from 7 s (2 steps) to 17 s (3 steps) on 16 vCPUs (AMD EPYC), summing to 56 s.", "r²SCAN+rVV10 single point with band energies, 3 runs (7 atoms, 75 k-points, bands at 30 k-points): 7 to 13 s each on 4 vCPUs, summing to 32 s.", "Together these used 17 vCPU-minutes."]}}